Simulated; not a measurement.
{"formula": "Ca2MgZn2", "space_group": "Immm", "property": "optical response and colour of a metal", "method": {"name": "r²SCAN", "program": "dft", "known_error": "In our tests on 21 metals, its reflectance near 633 nm missed the measured one by 4 percentage points in the median, but by 19 to 28 in copper, TiN and AuAl₂, and in an earlier test by 38 in VN."}, "notes": ["The spectrum is that of independent particles, without local fields or spin–orbit coupling. The free electrons' damping isn't calculated, but taken as 0.1 eV. The transitions between bands are smeared by 0.1 eV, and their lifetimes, which would smooth peaks and dips, are left out.", "A reflectance is a flat surface's at normal incidence, and the colour is that of its mirror reflection in daylight. They and ε are means over polarisations. The film is free-standing and has that mean ε, and the sunlight is AM1.5G. The sphere is far smaller than the wavelength, and a value for a range is a mean over photon energy. The dip is the lowest clear local minimum from 390 to 750 nm, and its place is only rough.", "The lowest plasmon is taken as the first energy at which ε₁ rises through zero with an ε₂ under 2, or under 5 if that zero is sharp. The strongest peak of energy loss can lie far higher. Over 8 eV ε₁ often grazes zero, so the plasmon can be many eV wide, and another zero could have counted. Its energy hasn't been tested against measurement."], "values": {"unscreened_plasma_energy_of_free_electrons_eV": 5.05, "least_unscreened_plasma_energy_over_polarisations_eV": 3.81, "polarisation_of_plasmon_and_onset": "along b", "lowest_plasmon_eV": 10.31, "interband_onset_eV": null, "reflectance_percent": {"450 nm": 64, "550 nm": 77, "633 nm": 79, "650 nm": 80}, "permittivity_at_633_nm": {"ε1": -14, "ε2": 6.8}, "dip_in_reflectance": {"wavelength_nm": 420, "reflectance_percent": 53}, "interband_ε2": {"0.5 eV": 115, "0.75 eV": 61, "1 eV": 28, "1.25 eV": 16, "1.5 eV": 12, "2 eV": 6.3, "3 eV": 4.1, "5 eV": 3.4}, "plasmonic_quality_−ε1/ε2_at_633_nm": 2.1, "colour_CIELAB": {"L*": 90, "a*": -3, "b*": 10, "C*": 10}, "sunlight_absorbed_by_an_opaque_piece_percent": 22, "daylight_through_a_10_nm_film_percent": 47, "width_of_hyperbolic_range_eV": 0.0, "absorption_of_a_small_sphere_in_water_um2_per_um3": {"400 to 700 nm": 33, "700 to 1350 nm": 3.4}, "mean_interband_ε2_from_800_to_2500_nm": 39}, "structure": {"cell": {"a": 4.626, "b": 5.98, "c": 9.024}, "sites": [["Ca", "4i", 0, 0, 0.2946], ["Mg", "2b", 0, 0.5, 0.5], ["Zn", "4g", 0, 0.2883, 0]], "relaxed_in": "r²SCAN", "starting_structure": "a calculated one from the Alexandria database"}, "ground_state": {"method": "r²SCAN", "program": "dft", "energy_above_hull_meV_per_atom": 12, "magnetic_order": "none"}, "notes_on_the_results": {"notes": ["The free electrons' plasma energy is 5.05 eV (5.5 along a, 5.7 along b and 3.8 along c). The plasmon is given for light polarised along b, where the crystal conducts best. With the transitions between bands, the lowest plasmon lies at 10.31 eV, where that polarisation's ε₁ rises through zero and ε₂, with the free electrons' part, is 0.39.", "Up to 8 eV, the mean ε₂ of the transitions between bands has a local peak of 4.4 at 3.1 eV. For light polarised along b, the ε₂ of the transitions between bands is already over 1 at 0.3 eV, the lowest energy that is looked at, so no onset is given. A clear window, in which it stays under 1 just above the plasmon, is looked for only where the plasmon lies under 5 eV.", "At 633 nm, by axis, ε is −11 + 5.4i along a, −21 + 6.3i along b and −11 + 8.8i along c. Depending on the polarisation, it reflects 78% along a, 89% along b and 71% along c, a contrast of 18 points.", "Between 0.5 and 5 eV, a small sphere of it in water absorbs with its most prominent peak at 3.65 eV, where its cross-section for each volume is 154 μm² per μm³ and ε is −3.4 + 1.2i for the polarisation that absorbs most. The sphere's plasmon needs ε₁ near −3.5 and a small ε₂."]}, "run_times": {"this_property": ["r²SCAN single point with independent-particle optics (5 atoms, 576 k-points, 46 empty bands, k·p interpolation between the k-points): 24 min on 4 vCPUs (AMD EPYC)."]}}